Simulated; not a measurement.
{"formula": "LaPt2Si2", "space_group": "P4/nmm", "property": "Bader charges", "method": {"name": "r²SCAN, with Bader's analysis of the density", "program": "our DFT code", "known_error": "In our tests on over 100 crystals, our DFT code's and VASP's mean charges of an element differed by 0.01 e in the median, and by about 0.3 e at most, in perchlorates, where our DFT code's match a calculation with all the electrons."}, "notes": ["Sites are numbered by element in the order of the structure's list, and are given only where an element's atoms differ by 0.05 e or more.", "A Bader charge is not an oxidation state: in a salt it's usually smaller, and in an alloy it also counts how the atoms share the space.", "Our own script averages the atoms' charges, and gives any maximum of the density on a bond between two like atoms of a non-metal or metalloid to those atoms.", "Electrons between the atoms, as in an electride, count as an atom's unless the density has a maximum there.", "The values leave out spin–orbit coupling."], "values": {"mean_charges_e": {"La": 1.63, "Pt": -1.56, "Si": 0.74}, "charges_of_unlike_sites_e": {"Pt1": -1.22, "Pt2": -1.89, "Si1": 0.8, "Si2": 0.68}, "mean_basin_volumes_Å3": {"La": 20.0, "Pt": 23.1, "Si": 12.6}}, "structure": {"origin_choice": 2, "cell": {"a": 4.31, "c": 9.849}, "sites": [["La", "2c", 0.25, 0.25, 0.2565], ["Pt", "2a", 0.75, 0.25, 0], ["Pt", "2c", 0.25, 0.25, 0.6197], ["Si", "2b", 0.75, 0.25, 0.5], ["Si", "2c", 0.25, 0.25, 0.8718]], "relaxed_in": "r²SCAN", "starting_structure": "a calculated one from the Materials Project"}, "ground_state": {"method": "r²SCAN", "program": "our DFT code", "energy_above_hull_meV_per_atom": 0, "magnetic_order": "none"}, "run_times": {"this_property": ["Our DFT code, r²SCAN single point with Bader charges (10 atoms, 486 k-points): 19 s on 4 vCPUs (AMD EPYC)."]}}